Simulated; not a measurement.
{"formula": "Cs2TaCl6", "space_group": "Fm-3m", "property": "band gap", "method": {"name": "HSE06, without phonons or spin–orbit coupling", "program": "dft", "known_error": "In our one test on a magnet of a 4d or 5d metal HSE06's gap was about 2 eV wider than the measured one, and in 44 magnetic insulators of 3d metals it missed by 0.7 eV on average."}, "notes": ["The least direct gap is taken within one spin.", "HSE06's band edges were sought on its k-mesh, at points where the ground state's bands lie at or near their edges, and where its own levels pointed to a narrower gap. So a place that symmetry doesn't fix is usually taken from those bands, and is only rough.", "Spin–orbit coupling, which is left out, may change this gap.", "An atomic sphere holds only a third to three quarters of a 4d or 5d ion's spin.", "Coordinates of k are in the reciprocal axes of the conventional cell.", "The remaining notes are on the crystal's structure and ground state.", "The magnetic orders were compared without spin–orbit coupling, which is strong on Ta, and can change which is lowest.", "r²SCAN+rVV10 can choose the wrong magnetic order, or give one to a crystal that really has none."], "caution": "The crystal's structure or ground state is in some doubt; see the notes after the results.", "structure": {"cell": {"a": 10.217}, "sites": [["Cs", "8c", 0.25, 0.25, 0.25], ["Ta", "4a", 0, 0, 0], ["Cl", "24e", 0.2365, 0, 0]], "relaxed_in": "r²SCAN+rVV10", "starting_structure": "a measured one from the Crystallography Open Database"}, "values": {"band_gap_eV": 1.36, "gap_type": "indirect", "valence_top_at": "near k = (0.89, 0.5, 0.06)", "conduction_bottom_at": "Γ", "least_direct_gap_eV": 1.51, "least_direct_gap_at": "near k = (0.61, 0.28, 0.28)", "band_gap_with_spin_orbit_eV": null, "sizes_of_the_largest_moments_within_atomic_spheres_μB": {"Ta": 0.56}}, "ground_state": {"method": "r²SCAN+rVV10", "program": "dft", "energy_above_hull_meV_per_atom": 0, "band_gap_eV": 0.38, "band_gap_with_spin_orbit_eV": 0.31, "magnetic_order": "ferromagnetic"}, "notes_on_the_results": {"notes": ["Both edges belong to the majority spin.", "HSE06 with spin–orbit coupling isn't set up here for magnets. The change that the coupling makes in r²SCAN+rVV10 would leave a gap of 1.29 eV, but what it does to this partly filled shell there needn't hold in HSE06.", "The remaining notes are on the crystal's structure and ground state.", "A distortion to a lower symmetry strains the crystal by up to 0.8% and shifts atoms by up to 0.03 Å, which is averaged out in the structure that is given."]}, "run_times": {"this_property": ["HSE06 single point with band energies (9 atoms, 3×3×3 k-mesh, bands at 2 k-points, spin-polarised): 54 s on 16 vCPUs (Intel Xeon)."]}}